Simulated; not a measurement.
{"formula": "Ba2SnS4", "space_group": "Ama2", "property": "orbital make-up of the electronic states", "method": {"name": "r²SCAN+rVV10, with Löwdin's projections of the states", "program": "our DFT code", "known_error": "In our tests on 61 crystals, our DFT code and VASP agreed within 0.05 eV on a centre and 1 point on a share nine times in ten, but another choice of orbitals often changes a share by 10 to 60% of itself, and typically moves a centre by 0.1 eV, or by 0.3 for an early metal's d and 0.7 for a metal's p."}, "notes": ["Our DFT code projects the states on free atoms' orbitals, made orthogonal by Löwdin's method, and our own script averages over energy, so counts and shares are approximate.", "A shell's centre is the mean energy of the middle 80% of its filled states, over all its element's atoms, and its marks are the means around their 10% and 90% points. Its count includes its share of the bonds, so a formally empty shell has one too.", "Energies are from the valence-band top, and states are counted down to −17 eV. A shell may have gaps between its marks, so its centre is a mean and needn't be a level. Weight in a distant band can pull a mark far out, and the centre too.", "The shares of the highest filled and the lowest empty state are means over any states that are degenerate with them. Those within 0.3 eV can differ, since a flatter band nearby can outweigh that state.", "The rest of the states lies in shells that aren't named, such as most elements' outer s, or in no orbital, as between the atoms. At the lowest empty state it is so large that the named shells are a poor description. Most metals' empty p shells aren't projected on, so their neighbours' counts and shares take in part of that weight.", "The empty d shell of Ba is projected on for the shares, and not for the counts.", "The d shell of Ba is wide enough to take in part of the neighbours' states, so its weight in the filled states can be too high.", "These states are calculated without spin–orbit coupling, which would split Ba 5p and Sn 5p.", "The remaining notes are on the crystal's structure and ground state.", "The gap in r²SCAN+rVV10 is typically 20 to 30% too narrow, by our tests."], "caution": "The crystal's structure or ground state is in some doubt; see the notes after the results.", "structure": {"cell": {"a": 10.34, "b": 10.694, "c": 7.582}, "sites": [["Ba", "4a", 0, 0, 0], ["Ba", "4b", 0.25, 0.1885, 0.4589], ["Sn", "4b", 0.25, 0.2795, 0.9715], ["S", "4b", 0.25, 0.0791, 0.8226], ["S", "4b", 0.25, 0.4335, 0.7413], ["S", "8c", 0.0591, 0.2819, 0.1529]], "relaxed_in": "r²SCAN+rVV10", "starting_structure": "a calculated one from the Open Quantum Materials Database"}, "values": {"filled_shells": {"Ba 5p": {"electrons_per_atom": 6.0, "centre_eV": -11.71, "lower_mark_eV": -12.5, "upper_mark_eV": -10.6}, "Sn 5s": {"electrons_per_atom": 1.2, "centre_eV": -7.7, "lower_mark_eV": -12.9, "upper_mark_eV": -5.6}, "Sn 5p": {"electrons_per_atom": 2.0, "centre_eV": null, "lower_mark_eV": null, "upper_mark_eV": -2.0}, "S 3p": {"electrons_per_atom": 5.0, "centre_eV": -1.3, "lower_mark_eV": -3.5, "upper_mark_eV": -0.3}}, "shares_within_0.3_eV_of_the_valence_band_top_percent": {"S 3p": 92, "Ba 5d": 3, "Sn 5p": 1, "the rest": 4}, "shares_within_0.3_eV_of_the_conduction_band_bottom_percent": {"S 3p": 35, "Sn 5s": 28, "Ba 5d": 21, "Sn 5p": 1, "the rest": 15}, "shares_of_the_highest_filled_state_percent": {"S 3p": 94, "Ba 5d": 2, "the rest": 4}, "shares_of_the_lowest_empty_state_percent": {"S 3p": 29, "Sn 5s": 20, "Ba 5d": 7, "the rest": 44}}, "ground_state": {"method": "r²SCAN+rVV10", "program": "our DFT code", "energy_above_hull_meV_per_atom": 13, "magnetic_order": "none"}, "notes_on_the_results": {"notes": ["Part of Sn 5p lies far down, among the s bands, which pull its lower mark down to −12.0 eV, and can pull its centre too, which comes out at −5.10 eV, so neither is given as a value.", "The highest energy at which Ba 5p holds most of the states is −11.19 eV, with no empty range between that and the next filled states.", "The remaining notes are on the crystal's structure and ground state.", "The crystal lies 13 meV per atom above another structure of this formula, one from the Materials Project in space group P2_1/c."]}, "run_times": {"this_property": ["Our DFT code, r²SCAN+rVV10 single point with density of states, 2 runs (14 atoms, 48 k-points, 486-point k-mesh for the density of states): 51 to 53 s each on 16 vCPUs (AMD EPYC).", "Of these, the runs added for the analysis of the shells (methods run: r²SCAN+rVV10) used 14 vCPU-minutes.", "Of these, the runs added for the analysis of the band edges (methods run: r²SCAN+rVV10) used 14 vCPU-minutes.", "A calculation may also rest on runs that weren't added for it."]}}